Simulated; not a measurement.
{"formula": "Sc3Zn", "space_group": "P6_3/mmc", "property": "plasma frequency and Fermi velocity", "method": {"name": "r²SCAN", "program": "The DFT code and BoltzTraP2 26.3.1", "known_error": "In our tests on 28 metals, its plasma frequencies missed the measured ones by 13% in the median and were mostly too high, most of all in the magnets Fe and FeSn, at 1.7 and 2.6 times the measured."}, "notes": ["BoltzTraP2 interpolated the bands from 750 irreducible k-points. The sums over the Fermi surface are at 300 K, without spin–orbit coupling, averaged over magnetic domains. The plasma frequency is Drude's, unscreened. All electrons are taken to have one mean free path λ, which isn't calculated. Correlations that make electrons heavier are left out.", "These are the figures of the magnetic order that is given, and can change much with that order."], "caution": "The crystal's structure or ground state is in some doubt; see the notes after the results.", "structure": {"cell": {"a": 6.223, "c": 5.066}, "sites": [["Sc", "6h", 0.8283, 0.6566, 0.25], ["Zn", "2c", "1/3", "2/3", 0.25]], "relaxed_in": "r²SCAN", "starting_structure": "a calculated one from the Alexandria database"}, "values": {"plasma_frequency_eV": 2.05, "rms_fermi_velocity_1e5_m_per_s": 2.15, "resistivity_times_mean_free_path_1e-16_ohm_m2": 26.6, "lowest_plasma_frequency_eV": 1.77, "highest_plasma_frequency_eV": 2.52, "resistivity_times_mean_free_path_along_best_axis_1e-16_ohm_m2": 16.2, "resistivity_times_mean_free_path_along_worst_axis_1e-16_ohm_m2": 39.2}, "ground_state": {"method": "r²SCAN", "program": "dft", "energy_above_hull_meV_per_atom": 85, "magnetic_order": "antiferromagnetic", "kind_of_order_is_decided_in_this_method": false}, "notes_on_the_results": {"notes": ["The plasma frequency is 1.77 eV in the ab plane and 2.52 along c, with a root mean square of 2.05. On their own k-mesh, these sums have 0.74 states per eV and atom at the Fermi level.", "The resistivity times λ is 39.2 × 10⁻¹⁶ Ω m² in the ab plane and 16.2 along c, with a harmonic mean of 26.6.", "The remaining notes are on the crystal's structure and ground state.", "Learned potentials relaxed some other structures of this formula and put them higher, and DFT didn't calculate them, so one may still be lower.", "The magnetic order is undecided, since the lowest states are too close to rank with confidence. DFT often gives a metal weak moments that the real one lacks, so this one's may not be real."]}, "run_times": {"this_property": ["r²SCAN single point with band energies, 8 runs (16 atoms, 320 k-points, spin-polarised): from 57 s to 2.2 min (both of those: bands at 320 k-points) on 16 vCPUs (Intel Xeon), summing to 11 min.", "BoltzTraP2, band interpolation and Boltzmann transport, 4 runs (16 atoms): from 6 s (22 bands, 54 irreducible k-points) to 9 s (24 bands, 750 irreducible k-points) on 4 vCPUs (AMD EPYC), summing to 28 s.", "Together these used 3.0 vCPU-hours."]}}